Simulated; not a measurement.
{"formula": "NbVAu", "space_group": "P-1", "property": "relaxed structure and formation energy", "method": {"name": "r²SCAN", "program": "our DFT code", "known_error": "On magnetic metals in our tests, it missed measured formation enthalpies by 0.08 eV per atom and volumes by 2% on average. Its competing phases and elements may have used any of our builds. Put on one zero, their energies agreed within 0.13 meV per atom in nine of ten, but about one magnetic run in fifty ended in another state."}, "notes": ["A learned potential took the relaxation's first steps, and DFT finished it. No distortion of lower symmetry was looked for, except any that an order of spins or orbitals brings, so the crystal may be unstable against one.", "The values with spin–orbit coupling rest on a further run, with no atom moved and the spins started along c. All the others leave it out. In our tests on six compounds, our DFT code and VASP differed by 0.01 eV per atom on average in the coupling's effect on the formation energy.", "The hull is built from a list of measured and predicted phases of these elements, in the same method. Most of those were relaxed by a learned potential and then loosely by DFT, which in a few left the potential's cell as it was.", "In our tests the cohesive energies of 22 transition metals missed by 0.4 eV per atom on average, and a compound carries its elements' errors in proportion.", "The states at the Fermi level are averaged over about 0.1 eV.", "The formation energy is relative to bcc Nb, bcc V and fcc Au.", "Our list of phases has no other structure of this formula, so none was compared."], "caution": "Some of these results are doubtful; see the notes after them.", "structure": {"cell": {"a": 2.732, "b": 5.546, "c": 6.861, "alpha": 98.37, "beta": 99.89, "gamma": 102.46}, "sites": [["Nb", "2i", 0.1806, 0.0903, 0.3344], ["V", "2i", 0.1524, 0.5845, 0.3468], ["Au", "2i", 0.4519, 0.7426, 0.0082]], "relaxed_in": "r²SCAN", "before_relaxation": {"source": "a calculated one from the Alexandria database", "space_group": "P-1", "cell": {"a": 2.799, "b": 5.456, "c": 6.911, "alpha": 96.53, "beta": 100.93, "gamma": 103.47}, "sites": [["Nb", "2i", 0.1818, 0.0951, 0.3324], ["V", "2i", 0.1404, 0.5855, 0.3543], ["Au", "2i", 0.4365, 0.7415, 0.0157]]}}, "values": {"formation_energy_eV_per_atom": -0.074, "energy_above_hull_meV_per_atom": 87, "cohesive_energy_eV_per_atom": 4.92, "band_gap_eV": 0.0, "states_at_fermi_level_per_eV_per_atom": 0.76, "unenhanced_sommerfeld_coefficient_mJ_per_K2_per_mol_of_atoms": 1.8, "density_g_per_cm3": 11.53, "volume_Å3_per_atom": 16.37, "magnetic_order": "antiferromagnetic", "kind_of_order_is_decided_in_this_method": true, "net_moment_μB_per_formula_unit": 0.0, "formation_energy_with_spin_orbit_eV_per_atom": -0.097, "band_gap_with_spin_orbit_eV": 0.0, "states_at_fermi_level_with_spin_orbit_per_eV_per_atom": 0.76, "dimensions_of_bonding": 3, "is_polar": false, "nearest_neighbours_Å": {"V–V": 2.61, "Nb–V": 2.72, "Au–Au": 2.73}, "neighbours": {"Nb": "5 V at 2.72 to 3.36 Å, 4 Nb (2 at 2.73, 1 at 2.85 and 1 at 3.04 Å) and 4 Au at 2.87 to 3.05 Å", "V": "4 V (1 at 2.61, 2 at 2.73 and 1 at 2.98 Å), 5 Nb at 2.72 to 3.36 Å and 4 Au at 2.79 to 3.30 Å", "Au": "5 Au (4 at 2.73 to 2.83 and 1 at 3.21 Å), 3 V (1 at 2.79, 1 at 2.83 and 1 at 3.10 Å) and 4 Nb at 2.87 to 3.05 Å"}, "lowest_mixture_of_other_formulas": [{"formula": "Nb3Au2", "space_group": "I4/mmm", "share_of_atoms": 0.556, "formation_energy_eV_per_atom": -0.193, "structure_is_from": "the Materials Project"}, {"formula": "V3Au", "space_group": "Pm-3n", "share_of_atoms": 0.444, "formation_energy_eV_per_atom": -0.121, "structure_is_from": "the Materials Project"}], "energy_above_that_mixture_meV_per_atom": 87}, "notes_on_the_results": {"notes": ["Only some starts reach its moments, and DFT often gives such a metal moments that the real one lacks, so this one's may not be real."]}, "run_times": {"relaxation_and_ground_state": ["The learned potential PET-OMat, first guess at the structure, which DFT may not use (6 atoms): 10 s on 4 vCPUs (AMD EPYC).", "Our DFT code, r²SCAN single point, 7 runs (6 atoms): from 9 s (384 k-points, light settings) to 20 s (96 k-points, spin-polarised) on 4 vCPUs (AMD EPYC), summing to 1.7 min.", "Our DFT code, r²SCAN single point, 34 runs: from 10 s (6 atoms, 392 k-points, spin-polarised, light settings) to 89 s (12 atoms, 192 k-points, spin-polarised, light settings) on 16 vCPUs, summing to 14 min.", "Our DFT code, r²SCAN relaxation, 6 runs: from 17 s (6 atoms, 420 k-points, 9 steps) to 58 s (12 atoms, 216 k-points, spin-polarised, 8 steps) on 16 vCPUs, summing to 3.2 min.", "Our DFT code, r²SCAN single point with band energies (12 atoms, 504 k-points, bands at 554 k-points, spin-polarised): 80 s on 16 vCPUs (AMD EPYC).", "Our DFT code, r²SCAN single point with density of states (12 atoms, 105 k-points, 840-point k-mesh for the density of states, spin-polarised): 27 s on 16 vCPUs (AMD EPYC).", "Our DFT code, r²SCAN+SOC single point with density of states (12 atoms, 105 k-points, 840-point k-mesh for the density of states): 3.0 min on 16 vCPUs (AMD EPYC).", "Together these used 5.9 vCPU-hours."]}}